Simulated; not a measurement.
{"material": "Sb(0001) on AlF₃(11−20) (rhombohedral trifluoride structure)", "family": "metal films on oxides and halides", "design": {"metal": "Sb(0001)", "substrate": "AlF3(11-20)"}, "interface": "Sb(0001) on AlF₃(11−20) (rhombohedral trifluoride structure)", "metal_structure": "α-arsenic", "model": "A clean film on a clean face, at 0 K. It is strained to a common cell with at least six of its atoms to a layer, and never to a smaller one or a multiple of that, even where the two lattices match, so it usually meets the face at many different sites. The work of adhesion is the work to part them, or twice the metal's surface energy if that is less. The contact angle follows from it by the Young–Dupré equation.", "method": "r²SCAN+rVV10 with PAW at 450 eV, in the DFT code. The learned potential PET-MAD searched for the face's reconstruction and the film's placing, and DFT relaxed the lowest that it found, with the ceramic's lower half held and the film's outer layers rigid. There is no dipole correction. Each material's crystal and surface energy, and an insulator's band edges, were calculated once beforehand, and aren't among this design's timed runs.", "check_against_measurements": {"summary": "The work of adhesion was compared with published wetting, mostly read at second hand (Harding 1970, Ogino 1973, Li 1992, Gladkikh 2015, and others). Nearly all is of liquid drops, whose works were divided by 0.78, the median ratio of the liquids' measured tensions to the calculated surface energies. On 46 pairs, changes were 0.73 J/m² off, against 0.84 for predicting none, but changes of substrate alone were no better than predicting none, and Fe, Co and Ni on silica came out about 1 J/m² too low. So the least change is supported only for a change of metal. A single contact angle, fitted to all pairs, does better, at 0.60. Pairs that reacted in the laboratory were left out, though some are allowed here, such as Ti on MgO. The angle was not scored, and the height and the barrier are unchecked. Three pairs that were found later, on Y₂O₃ and BaTiO₃, were missed by 0.4 to 0.6 J/m², and leave those figures nearly as they are. Only 16 of the listed crystals were compared, so the rest are unchecked, as are films of Sb, Bi and compounds.", "properties": {"work of adhesion": {"bar": "missed, with an error in a change of 0.73 J/m² where at most 0.45 was allowed, and 73% of signs right where 80% were needed", "least_change_taken_as_resolved": "0.8 J/m²"}}, "failed": {"a work of adhesion's change between two substrates": "an error in a change of 0.68 J/m², against a bar of 0.45 and 0.60 for predicting no change"}}, "known_limit": "The work to part is the strained film's, while the metal's surface energy is the unstrained one. The contact angle, the cap on the work of adhesion and any interface energy therefore mix the two, and may be biased where the strain changes the film's area by over 5%, as it does in this cell. The size of that bias wasn't calculated.", "work_of_adhesion_J_per_m2": 0.21, "work_to_part_J_per_m2": 0.21, "work_to_part_before_sides_relax_J_per_m2": 0.24, "work_to_part_by_PET_MAD_J_per_m2": 0.23, "given_back_as_sides_relax_J_per_m2": {"film": 0.01, "ceramic": 0.02}, "contact_angle_degrees": 107, "metal_surface_energy_J_per_m2": 0.3, "ceramic_surface_energy_mean_of_both_faces_J_per_m2": 1.27, "first_layer_above_highest_ceramic_atom_angstrom": 2.19, "first_layer_to_nearest_ceramic_atom": {"Sb–F": {"least_angstrom": 3.08, "mean_angstrom": 3.24, "film_atoms": 8, "film_atoms_near_the_least": 8, "near_means_within_angstrom": 0.35}, "Sb–Al": {"least_angstrom": 3.71, "mean_angstrom": 4.03, "film_atoms": 8, "film_atoms_near_the_least": 4, "near_means_within_angstrom": 0.35}}, "in_the_top_angstrom_of_a_cell_of_the_bare_face": "3 F", "area_angstrom2": 138.5, "film_principal_strains": [0.0685, -0.001], "angle_as_laid_between_film_shortest_in_plane_bond_and_face_shortest_repeat_degrees": 11.3, "k_mesh": [3, 2, 1], "electron_barrier_with_HSE06_edges_eV": 1.93, "ceramic_HSE06_gap_on_its_mesh_eV": 10.71, "barrier_range_over_the_middle_atoms_eV": 0.33, "barrier_definition": "The bulk's HSE06 conduction edge, lined up on the electrostatic potential at the slab's middle atoms, less the slab's r²SCAN+rVV10 Fermi level. The range is the span of those atoms' line-ups. That span is between single sites of a thin, relaxed slab, and isn't the mean's error. In 173 test designs the innermost atoms alone moved the mean by at most about 0.25 eV.", "bulk_HSE06_and_r2SCAN_edges_seconds_on_16_CPUs": 45, "crystals": ["AlF₃ is indexed in R-3c, with a = 4.802 Å, c = 12.491 Å, as DFT relaxed it. It started from the Crystallography Open Database's entry 1000467, which PET-MAD relaxed first.", "Sb is indexed in R-3m, with a = 4.328 Å, c = 11.344 Å, as DFT relaxed it. It started from the Crystallography Open Database's entry 9009655, which PET-MAD relaxed first."], "structure_relaxed_by_PET_MAD": {"cell_angstrom": [[-7.217, -4.994, 0.0], [6.082, -14.982, 0.0], [0.0, 0.0, 32.435]], "elements": ["F", "F", "F", "F", "F", "F", "F", "F", "F", "F", "F", "F", "Al", "Al", "Al", "Al", "Al", "Al", "Al", "Al", "F", "F", "F", "F", "F", "F", "F", "F", "F", "F", "F", "F", "F", "F", "F", "F", "F", "F", "F", "F", "F", "F", "F", "F", "Al", "Al", "Al", "Al", "Al", "Al", "Al", "Al", "F", "F", "F", "F", "F", "F", "F", "F", "F", "F", "F", "F", "F", "F", "F", "F", "F", "F", "F", "F", "F", "F", "F", "F", "Al", "Al", "Al", "Al", "Al", "Al", "Al", "Al", "F", "F", "F", "F", "F", "F", "F", "F", "F", "F", "F", "F", "F", "F", "F", "F", "F", "F", "F", "F", "F", "F", "F", "F", "Al", "Al", "Al", "Al", "Al", "Al", "Al", "Al", "F", "F", "F", "F", "F", "F", "F", "F", "F", "F", "F", "F", "Sb", "Sb", "Sb", "Sb", "Sb", "Sb", "Sb", "Sb", "Sb", "Sb", "Sb", "Sb", "Sb", "Sb", "Sb", "Sb", "Sb", "Sb", "Sb", "Sb", "Sb", "Sb", "Sb", "Sb", "Sb", "Sb", "Sb", "Sb", "Sb", "Sb", "Sb", "Sb", "Sb", "Sb", "Sb", "Sb", "Sb", "Sb", "Sb", "Sb", "Sb", "Sb", "Sb", "Sb", "Sb", "Sb", "Sb", "Sb"], "positions_angstrom": [[2.43, -9.116, 5.5], [-4.504, -9.116, 5.5], [-4.22, -4.122, 5.5], [2.146, -14.11, 5.5], [0.184, -5.866, 5.5], [-6.75, -5.866, 5.5], [-0.384, -15.855, 5.5], [-0.1, -10.86, 5.5], [-2.585, -14.982, 6.392], [-2.302, -9.988, 6.392], [-2.018, -4.994, 6.392], [4.348, -14.982, 6.392], [-0.839, -15.04, 6.85], [-0.555, -10.045, 6.85], [-0.271, -5.051, 6.85], [0.013, -0.057, 6.85], [2.885, -9.931, 6.85], [-4.048, -9.931, 6.85], [-3.765, -4.937, 6.85], [2.602, -14.925, 6.85], [1.165, -9.989, 7.476], [1.449, -4.995, 7.476], [-5.485, -4.995, 7.476], [0.882, -14.983, 7.476], [-1.059, -13.452, 7.646], [-0.776, -8.458, 7.646], [-0.492, -3.464, 7.646], [-1.343, -18.446, 7.646], [-3.827, -11.519, 7.646], [-3.543, -6.525, 7.646], [2.823, -16.513, 7.646], [3.107, -11.519, 7.646], [-1.001, -11.019, 8.249], [-0.717, -6.025, 8.249], [-0.434, -1.031, 8.249], [-1.285, -16.013, 8.249], [3.332, -8.957, 8.248], [-3.602, -8.957, 8.248], [-3.318, -3.963, 8.248], [3.048, -13.951, 8.248], [1.307, -7.491, 8.707], [-5.626, -7.491, 8.707], [0.74, -17.479, 8.707], [1.024, -12.485, 8.707], [-4.183, -12.458, 9.167], [-3.899, -7.464, 9.167], [2.467, -17.452, 9.167], [2.751, -12.458, 9.167], [-0.703, -12.513, 9.167], [-0.419, -7.519, 9.167], [-0.136, -2.525, 9.167], [-0.987, -17.507, 9.167], [-2.443, -12.486, 9.636], [-2.159, -7.491, 9.636], [-1.876, -2.497, 9.636], [4.491, -12.486, 9.636], [-0.16, -8.992, 10.129], [0.124, -3.998, 10.129], [-0.728, -18.981, 10.129], [-0.444, -13.987, 10.129], [-4.442, -10.984, 10.129], [-4.158, -5.99, 10.129], [2.208, -15.978, 10.129], [2.492, -10.984, 10.129], [2.653, -8.447, 10.663], [-4.282, -8.445, 10.663], [-3.992, -3.453, 10.666], [2.375, -13.445, 10.665], [-0.035, -6.538, 10.662], [0.246, -1.541, 10.661], [-0.612, -16.52, 10.665], [-0.326, -11.53, 10.665], [-2.586, -14.976, 11.141], [-2.305, -9.99, 11.112], [-2.01, -4.994, 11.11], [4.355, -14.981, 11.14], [-0.842, -15.004, 11.561], [-0.568, -10.011, 11.551], [-0.273, -5.026, 11.556], [0.019, -0.031, 11.56], [2.883, -9.956, 11.559], [-4.044, -9.957, 11.556], [-3.748, -4.972, 11.551], [2.61, -14.96, 11.56], [1.157, -9.985, 12.047], [1.45, -4.995, 12.048], [-5.472, -4.999, 12.046], [0.885, -14.985, 12.046], [-1.129, -13.517, 12.537], [-0.879, -8.51, 12.49], [-0.57, -3.53, 12.502], [-1.399, -18.518, 12.524], [-3.746, -11.449, 12.51], [-3.434, -6.468, 12.497], [2.91, -16.446, 12.535], [3.174, -11.446, 12.522], [-0.933, -10.914, 13.128], [-0.642, -5.94, 13.133], [-0.337, -0.95, 13.133], [-1.188, -15.922, 13.134], [3.238, -9.037, 13.13], [-3.672, -9.041, 13.128], [-3.379, -4.066, 13.122], [2.957, -14.041, 13.13], [1.298, -7.481, 13.283], [-5.608, -7.492, 13.269], [0.759, -17.485, 13.314], [1.017, -12.474, 13.323], [-4.203, -12.434, 13.88], [-3.892, -7.44, 13.875], [2.492, -17.47, 13.894], [2.75, -12.453, 13.889], [-0.714, -12.492, 13.895], [-0.423, -7.543, 13.873], [-0.105, -2.55, 13.872], [-0.968, -17.512, 13.886], [-2.464, -12.476, 14.371], [-2.158, -7.492, 14.396], [-1.842, -2.516, 14.374], [4.498, -12.491, 14.344], [2.557, -6.704, 15.305], [-4.345, -6.629, 15.259], [2.063, -16.84, 15.371], [2.331, -11.811, 15.365], [0.024, -8.38, 15.244], [0.365, -3.302, 15.283], [-0.546, -18.146, 15.365], [-0.289, -13.114, 15.379], [-6.295, -19.989, 17.929], [-2.69, -17.49, 17.922], [1.548, -19.35, 17.892], [-2.09, -21.848, 17.919], [2.157, -23.739, 17.878], [-1.454, -26.229, 17.872], [2.789, -28.118, 17.916], [-0.839, -30.62, 17.881], [-4.674, -22.031, 19.36], [-1.048, -19.525, 19.34], [-4.045, -26.406, 19.31], [-0.443, -23.904, 19.309], [3.785, -25.775, 19.329], [0.167, -28.278, 19.306], [-1.676, -15.167, 19.362], [-5.292, -17.652, 19.349], [-0.652, -12.801, 21.644], [-4.261, -15.298, 21.644], [-0.033, -17.171, 21.644], [-3.642, -19.668, 21.644], [0.585, -21.541, 21.644], [-3.024, -24.038, 21.644], [1.204, -25.911, 21.644], [-2.405, -28.408, 21.644], [-6.254, -19.876, 23.154], [-2.645, -17.379, 23.154], [1.582, -19.252, 23.154], [-2.027, -21.749, 23.154], [2.2, -23.622, 23.154], [-1.408, -26.119, 23.154], [2.819, -27.992, 23.154], [-0.79, -30.489, 23.154], [-4.639, -21.957, 25.425], [-1.03, -19.46, 25.425], [-4.02, -26.327, 25.425], [-0.412, -23.83, 25.425], [3.815, -25.703, 25.425], [0.207, -28.2, 25.425], [-1.649, -15.09, 25.425], [-5.257, -17.588, 25.425], [-0.652, -12.801, 26.935], [-4.261, -15.298, 26.935], [-0.033, -17.171, 26.935], [-3.642, -19.668, 26.935], [0.585, -21.541, 26.935], [-3.024, -24.038, 26.935], [1.204, -25.911, 26.935], [-2.405, -28.408, 26.935]]}, "structure_relaxed_by_DFT": {"cell_angstrom": [[-7.217, -4.994, 0.0], [6.082, -14.982, 0.0], [0.0, 0.0, 32.435]], "elements": ["F", "F", "F", "F", "F", "F", "F", "F", "F", "F", "F", "F", "Al", "Al", "Al", "Al", "Al", "Al", "Al", "Al", "F", "F", "F", "F", "F", "F", "F", "F", "F", "F", "F", "F", "F", "F", "F", "F", "F", "F", "F", "F", "F", "F", "F", "F", "Al", "Al", "Al", "Al", "Al", "Al", "Al", "Al", "F", "F", "F", "F", "F", "F", "F", "F", "F", "F", "F", "F", "F", "F", "F", "F", "F", "F", "F", "F", "F", "F", "F", "F", "Al", "Al", "Al", "Al", "Al", "Al", "Al", "Al", "F", "F", "F", "F", "F", "F", "F", "F", "F", "F", "F", "F", "F", "F", "F", "F", "F", "F", "F", "F", "F", "F", "F", "F", "Al", "Al", "Al", "Al", "Al", "Al", "Al", "Al", "F", "F", "F", "F", "F", "F", "F", "F", "F", "F", "F", "F", "Sb", "Sb", "Sb", "Sb", "Sb", "Sb", "Sb", "Sb", "Sb", "Sb", "Sb", "Sb", "Sb", "Sb", "Sb", "Sb", "Sb", "Sb", "Sb", "Sb", "Sb", "Sb", "Sb", "Sb", "Sb", "Sb", "Sb", "Sb", "Sb", "Sb", "Sb", "Sb", "Sb", "Sb", "Sb", "Sb", "Sb", "Sb", "Sb", "Sb", "Sb", "Sb", "Sb", "Sb", "Sb", "Sb", "Sb", "Sb"], "positions_angstrom": [[2.43, -9.116, 5.5], [-4.504, -9.116, 5.5], [-4.22, -4.122, 5.5], [2.146, -14.11, 5.5], [0.184, -5.866, 5.5], [-6.75, -5.866, 5.5], [-0.384, -15.855, 5.5], [-0.1, -10.86, 5.5], [-2.585, -14.982, 6.392], [-2.302, -9.988, 6.392], [-2.018, -4.994, 6.392], [4.348, -14.982, 6.392], [-0.839, -15.04, 6.85], [-0.555, -10.045, 6.85], [-0.271, -5.051, 6.85], [0.013, -0.057, 6.85], [2.885, -9.931, 6.85], [-4.048, -9.931, 6.85], [-3.765, -4.937, 6.85], [2.602, -14.925, 6.85], [1.165, -9.989, 7.476], [1.449, -4.995, 7.476], [-5.485, -4.995, 7.476], [0.882, -14.983, 7.476], [-1.059, -13.452, 7.646], [-0.776, -8.458, 7.646], [-0.492, -3.464, 7.646], [-1.343, -18.446, 7.646], [-3.827, -11.519, 7.646], [-3.543, -6.525, 7.646], [2.823, -16.513, 7.646], [3.107, -11.519, 7.646], [-1.001, -11.019, 8.249], [-0.717, -6.025, 8.249], [-0.434, -1.031, 8.249], [-1.285, -16.013, 8.249], [3.332, -8.957, 8.248], [-3.602, -8.957, 8.248], [-3.318, -3.963, 8.248], [3.048, -13.951, 8.248], [1.307, -7.491, 8.707], [-5.626, -7.491, 8.707], [0.74, -17.479, 8.707], [1.024, -12.485, 8.707], [-4.183, -12.458, 9.167], [-3.899, -7.464, 9.167], [2.467, -17.452, 9.167], [2.751, -12.458, 9.167], [-0.703, -12.513, 9.167], [-0.419, -7.519, 9.167], [-0.136, -2.525, 9.167], [-0.987, -17.507, 9.167], [-2.443, -12.486, 9.636], [-2.159, -7.491, 9.636], [-1.876, -2.497, 9.636], [4.491, -12.486, 9.636], [-0.16, -8.992, 10.129], [0.124, -3.998, 10.129], [-0.728, -18.981, 10.129], [-0.444, -13.987, 10.129], [-4.442, -10.984, 10.129], [-4.158, -5.99, 10.129], [2.208, -15.978, 10.129], [2.492, -10.984, 10.129], [2.651, -8.458, 10.633], [-4.286, -8.461, 10.631], [-3.991, -3.477, 10.635], [2.376, -13.461, 10.636], [-0.03, -6.524, 10.629], [0.246, -1.529, 10.632], [-0.618, -16.502, 10.638], [-0.329, -11.505, 10.636], [-2.588, -14.967, 11.128], [-2.308, -9.986, 11.1], [-2.015, -5.01, 11.086], [4.358, -14.978, 11.12], [-0.845, -14.999, 11.581], [-0.574, -9.996, 11.58], [-0.283, -5.038, 11.578], [0.015, -0.048, 11.586], [2.885, -9.939, 11.587], [-4.044, -9.949, 11.581], [-3.745, -4.985, 11.576], [2.616, -14.96, 11.578], [1.158, -9.969, 12.031], [1.444, -4.994, 12.032], [-5.475, -5.014, 12.03], [0.886, -14.986, 12.027], [-1.127, -13.507, 12.516], [-0.88, -8.486, 12.476], [-0.587, -3.529, 12.463], [-1.39, -18.537, 12.522], [-3.767, -11.453, 12.486], [-3.45, -6.49, 12.482], [2.922, -16.463, 12.487], [3.173, -11.436, 12.502], [-0.921, -10.93, 13.093], [-0.656, -5.975, 13.094], [-0.344, -1.0, 13.109], [-1.182, -15.937, 13.105], [3.234, -8.989, 13.113], [-3.671, -9.015, 13.099], [-3.387, -4.053, 13.089], [2.95, -14.022, 13.102], [1.289, -7.468, 13.358], [-5.626, -7.52, 13.287], [0.758, -17.51, 13.284], [1.021, -12.468, 13.324], [-4.201, -12.384, 13.919], [-3.911, -7.429, 13.914], [2.486, -17.452, 13.879], [2.752, -12.431, 13.888], [-0.711, -12.499, 13.905], [-0.443, -7.562, 13.93], [-0.123, -2.61, 13.891], [-0.963, -17.516, 13.889], [-2.454, -12.42, 14.345], [-2.179, -7.472, 14.413], [-1.863, -2.568, 14.353], [4.502, -12.503, 14.298], [2.579, -6.424, 15.196], [-4.392, -6.362, 15.091], [2.078, -16.509, 15.172], [2.352, -11.605, 15.261], [-0.038, -8.708, 15.068], [0.338, -3.622, 15.118], [-0.512, -18.184, 15.329], [-0.308, -13.352, 15.263], [-6.294, -19.999, 17.605], [-2.711, -17.517, 17.653], [1.606, -19.305, 17.515], [-2.04, -21.772, 17.547], [2.166, -23.746, 17.403], [-1.45, -26.228, 17.4], [2.74, -28.211, 17.536], [-0.882, -30.671, 17.506], [-4.628, -22.013, 19.022], [-0.984, -19.513, 19.021], [-4.023, -26.421, 18.877], [-0.423, -23.91, 18.862], [3.721, -25.811, 18.905], [0.101, -28.304, 18.907], [-1.694, -15.179, 19.047], [-5.344, -17.662, 19.048], [-0.646, -12.793, 21.212], [-4.255, -15.29, 21.212], [-0.028, -17.163, 21.212], [-3.637, -19.66, 21.212], [0.59, -21.533, 21.212], [-3.018, -24.03, 21.212], [1.209, -25.903, 21.212], [-2.4, -28.4, 21.212], [-6.249, -19.868, 22.723], [-2.64, -17.371, 22.723], [1.587, -19.244, 22.723], [-2.022, -21.741, 22.723], [2.206, -23.614, 22.723], [-1.403, -26.111, 22.723], [2.824, -27.984, 22.723], [-0.785, -30.481, 22.723], [-4.634, -21.949, 24.994], [-1.025, -19.452, 24.994], [-4.015, -26.319, 24.994], [-0.406, -23.822, 24.994], [3.821, -25.695, 24.994], [0.212, -28.192, 24.994], [-1.643, -15.082, 24.994], [-5.252, -17.579, 24.994], [-0.646, -12.793, 26.504], [-4.255, -15.29, 26.504], [-0.028, -17.163, 26.504], [-3.637, -19.66, 26.504], [0.59, -21.533, 26.504], [-3.018, -24.03, 26.504], [1.209, -25.903, 26.504], [-2.4, -28.4, 26.504]]}, "run_times": ["search of a film's placings with PET-MAD (176 atoms): 189 s on 16 vCPUs (AMD EPYC).", "r²SCAN+rVV10 relaxation of a slab, 5 runs (48 to 176 atoms): 55 to 1,396 s each on 16 vCPUs (AMD EPYC).", "r²SCAN+rVV10 levels of a slab (176 atoms): 94 s on 16 vCPUs (AMD EPYC)."]}